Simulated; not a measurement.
{"formula": "LiEu2Pd4Si3", "space_group": "P-4m2", "property": "relaxed structure and formation energy", "method": {"name": "r²SCAN", "program": "dft", "known_error": "On alloys and other crystals with few anions or none in our tests, it missed measured formation enthalpies by 0.05 eV per atom and volumes by 1.5% on average. Its competing phases and elements may have used any of our builds. Put on one zero, their energies agreed within 0.13 meV per atom in nine of ten, but about one magnetic run in fifty ended in another state."}, "notes": ["A learned potential took the relaxation's first steps, and DFT finished it. No distortion of lower symmetry was looked for, except any that an order of spins or orbitals brings, so the crystal may be unstable against one.", "The hull is built from a list of measured and predicted phases of these elements, in the same method. Most of those were relaxed by a learned potential and then loosely by DFT, which in a few left the potential's cell as it was.", "In our tests the cohesive energies of 22 transition metals missed by 0.4 eV per atom on average, and a compound carries its elements' errors in proportion.", "The states at the Fermi level are averaged over about 0.1 eV.", "A label such as Pd1 counts that element's sites, in the structure's order.", "Our list of phases has no other structure of this formula, so none was compared.", "r²SCAN puts Eu's filled 4f levels too high, which narrows the gap of a compound of divalent Eu or closes it, and its volume can be 5% too small. It also binds trivalent Eu too weakly, by about 0.6 eV for each Eu atom beyond its usual error, in our test against measurement.", "r²SCAN can choose the wrong magnetic order in a metal."], "values": {"formation_energy_eV_per_atom": -0.805, "energy_above_hull_meV_per_atom": 0, "cohesive_energy_eV_per_atom": 4.44, "band_gap_eV": 0.0, "states_at_fermi_level_per_eV_per_atom": 0.74, "unenhanced_sommerfeld_coefficient_mJ_per_K2_per_mol_of_atoms": 1.73, "density_g_per_cm3": 7.59, "volume_Å3_per_atom": 17.96, "magnetic_order": "antiferromagnetic", "kind_of_order_is_decided_in_this_method": true, "net_moment_μB_per_formula_unit": 0.0, "dimensions_of_bonding": 3, "is_polar": false, "nearest_neighbours_Å": {"Pd–Si": 2.43, "Li–Pd": 2.49, "Eu–Pd": 3.22}, "neighbours": {"Li": "4 Pd at 2.49 Å, 4 Si at 3.00 Å and 4 Eu at 3.26 Å", "Eu": "8 Pd (4 at 3.22 and 4 at 3.30 Å), 6 Si (4 at 3.25 and 2 at 3.26 Å) and 2 Li at 3.26 Å [1 more Si at 3.79 Å]", "Pd1 and Pd2": "4 Si at 2.47 Å, 4 Pd at 3.00 Å and 4 Eu at 3.30 Å", "Pd3": "3 Si (1 at 2.43 and 2 at 2.49 Å), 2 Li at 2.49 Å and 4 Eu at 3.22 Å", "Si1": "4 Pd at 2.49 Å, 4 Li at 3.00 Å and 4 Eu at 3.26 Å [distorted cuboctahedron]", "Si2": "5 Pd (1 at 2.43 and 4 at 2.47 Å) and 4 Eu at 3.25 Å [1 more Eu at 3.79 Å]"}, "shortest_distances_of_other_pairs_Å": {"Si–Si": 3.92}, "lowest_mixture_of_other_formulas": [{"formula": "Eu3Pd4Si4", "space_group": "Immm", "share_of_atoms": 0.458, "formation_energy_eV_per_atom": -0.851, "structure_is_by_analogy": true}, {"formula": "EuPd2Si", "space_group": "Cmcm", "share_of_atoms": 0.3, "formation_energy_eV_per_atom": -0.849, "structure_is_by_analogy": true}, {"formula": "Li3Pd3Si2", "space_group": "R3m", "share_of_atoms": 0.2, "formation_energy_eV_per_atom": -0.632, "structure_is_by_analogy": true}, {"formula": "Li3PdSi", "space_group": "P2_13", "share_of_atoms": 0.042, "formation_energy_eV_per_atom": -0.503, "structure_is_from": "our own calculations"}], "energy_above_that_mixture_meV_per_atom": -13}, "structure": {"cell": {"a": 4.238, "c": 10.002}, "sites": [["Li", "1a", 0, 0, 0], ["Eu", "2g", 0, 0.5, 0.2473], ["Pd", "1c", 0.5, 0.5, 0.5], ["Pd", "1d", 0, 0, 0.5], ["Pd", "2g", 0, 0.5, 0.8697], ["Si", "1b", 0.5, 0.5, 0], ["Si", "2g", 0, 0.5, 0.6266]], "relaxed_in": "r²SCAN", "before_relaxation": {"source": "a guess, made by putting other elements into another crystal's structure, and relaxing or resizing it with learned potentials", "space_group": "P-4m2", "cell": {"a": 4.24, "c": 9.969}, "sites": [["Li", "1a", 0, 0, 0], ["Eu", "2g", 0, 0.5, 0.2465], ["Pd", "1c", 0.5, 0.5, 0.5], ["Pd", "1d", 0, 0, 0.5], ["Pd", "2g", 0, 0.5, 0.8704], ["Si", "1b", 0.5, 0.5, 0], ["Si", "2g", 0, 0.5, 0.6267]]}}, "notes_on_the_results": {"notes": ["The formation energy is relative to bcc Li, distorted bcc Eu (antiferromagnetic in r²SCAN), fcc Pd (ferromagnetic in r²SCAN, unlike the real metal; the moments lower that metal by about 10 meV per Pd atom) and diamond Si.", "The relaxed crystal is itself among the listed phases, one built by analogy with a form of LiLa₂Pd₄Si₃."]}, "run_times": {"relaxation_and_ground_state": ["The learned potential PET-OMat, first guess at the structure, which DFT may not use (10 atoms): 12 s on 4 vCPUs (AMD EPYC).", "r²SCAN single point, 4 runs (10 atoms, spin-polarised): from 11 s (64 k-points) to 50 s (486 k-points) on 4 vCPUs, summing to 2.0 min.", "r²SCAN single point, 7 runs (spin-polarised): from 12 s (20 atoms, 128 k-points, light settings) to 97 s (20 atoms, 288 k-points) on 16 vCPUs, summing to 4.7 min.", "r²SCAN relaxation (10 atoms, 200 k-points, spin-polarised, 5 steps): 21 s on 16 vCPUs (Intel Xeon).", "r²SCAN single point with band energies (20 atoms, 288 k-points, bands at 123 k-points, spin-polarised): 93 s on 16 vCPUs (Intel Xeon).", "Together these used 1.9 vCPU-hours."]}}